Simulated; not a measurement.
{"formula": "AgCrSnSe2S2", "space_group": "Imm2", "property": "relaxed structure and formation energy", "method": {"name": "r²SCAN", "program": "dft", "known_error": "On compounds other than oxides and halides in our tests, it missed measured formation enthalpies by 0.06 eV per atom and volumes by 1.6% on average. Its competing phases and elements may have used any of our builds. Put on one zero, their energies agreed within 0.13 meV per atom in nine of ten, but about one magnetic run in fifty ended in another state."}, "notes": ["A learned potential took the relaxation's first steps, and DFT finished it. No distortion of lower symmetry was looked for, except any that an order of spins or orbitals brings, so the crystal may be unstable against one.", "The values with spin–orbit coupling rest on a further run, with no atom moved and the spins started along c. All the others leave it out.", "The hull is built from a list of measured and predicted phases of these elements, in the same method. Most of those were relaxed by a learned potential and then loosely by DFT, which in a few left the potential's cell as it was.", "In our tests the cohesive energies of 22 transition metals missed by 0.4 eV per atom on average, and a compound carries its elements' errors in proportion.", "A label such as Ag1 counts that element's sites, in the structure's order.", "Our list of phases has no other structure of this formula, so none was compared.", "The relaxed crystal is itself among the listed phases, one from the Materials Project.", "Its gap is called direct or indirect in the zone of the magnetic cell, which is twice as large as the crystal's primitive cell and folds its bands.", "r²SCAN can choose the wrong magnetic order, or give one to a crystal that really has none."], "caution": "Some of these results are doubtful; see the notes after them.", "structure": {"cell": {"a": 7.512, "b": 7.753, "c": 10.698}, "sites": [["Ag", "2a", 0, 0, 0], ["Ag", "2b", 0, 0.5, 0.2834], ["Cr", "4c", 0.2411, 0, 0.3981], ["Sn", "4d", 0, 0.2444, 0.6402], ["Se", "4c", 0.2554, 0, 0.1595], ["Se", "4d", 0, 0.2854, 0.8897], ["S", "4c", 0.2367, 0, 0.6271], ["S", "4d", 0, 0.2139, 0.4013]], "relaxed_in": "r²SCAN", "before_relaxation": {"source": "a calculated one from the Materials Project", "space_group": "Imm2", "cell": {"a": 7.601, "b": 7.779, "c": 10.831}, "sites": [["Ag", "2a", 0, 0, 0], ["Ag", "2b", 0, 0.5, 0.2644], ["Cr", "4c", 0.2408, 0, 0.3878], ["Sn", "4d", 0, 0.2426, 0.6285], ["Se", "4c", 0.2577, 0, 0.1528], ["Se", "4d", 0, 0.2852, 0.8801], ["S", "4c", 0.2379, 0, 0.6126], ["S", "4d", 0, 0.2115, 0.3887]]}}, "values": {"formation_energy_eV_per_atom": -0.598, "energy_above_hull_meV_per_atom": 12, "cohesive_energy_eV_per_atom": 3.54, "band_gap_eV": 0.48, "gap_is_direct": true, "least_direct_gap_eV": 0.48, "density_g_per_cm3": 5.34, "volume_Å3_per_atom": 22.25, "magnetic_order": "antiferromagnetic", "kind_of_order_is_decided_in_this_method": true, "net_moment_μB_per_formula_unit": 0.0, "formation_energy_with_spin_orbit_eV_per_atom": -0.594, "band_gap_with_spin_orbit_eV": 0.46, "dimensions_of_bonding": 3, "is_polar": true, "nearest_neighbours_Å": {"Cr–S": 2.45, "Ag–Se": 2.51, "Ag–S": 2.55, "Cr–Se": 2.55, "Sn–S": 2.57}, "neighbours": {"Ag1": "4 Se (2 at 2.51 and 2 at 2.57 Å) [AgSe₄ tetrahedron, angles 97 to 124°]", "Ag2": "4 S (2 at 2.55 and 2 at 2.59 Å) [AgS₄ tetrahedron, angles 100 to 121°]", "Cr": "3 S (1 at 2.45 and 2 at 2.46 Å) and 3 Se (1 at 2.55 and 2 at 2.56 Å) [CrS₃Se₃ octahedron, angles 81 to 97°]", "Sn": "3 S (1 at 2.57 and 2 at 2.60 Å) and 3 Se (1 at 2.69 and 2 at 2.71 Å) [SnS₃Se₃ octahedron, angles 81 to 98°]", "Se1": "1 Cr at 2.55 Å, 1 Ag at 2.57 Å and 2 Sn at 2.71 Å", "Se2": "1 Ag at 2.51 Å, 2 Cr at 2.56 Å and 1 Sn at 2.69 Å", "S1": "1 Cr at 2.45 Å, 1 Ag at 2.59 Å and 2 Sn at 2.60 Å", "S2": "2 Cr at 2.46 Å, 1 Ag at 2.55 Å and 1 Sn at 2.57 Å"}, "shortest_distances_of_other_pairs_Å": {"Cr–Cr": 3.62, "Cr–Sn": 3.69, "Sn–Sn": 3.79}, "lowest_mixture_of_other_formulas": [{"formula": "AgCrSnS4", "space_group": "Imma", "share_of_atoms": 0.5, "formation_energy_eV_per_atom": -0.67, "structure_is_from": "the Materials Project"}, {"formula": "AgCrSnSe4", "space_group": "Imma", "share_of_atoms": 0.5, "formation_energy_eV_per_atom": -0.55, "structure_is_from": "the Materials Project"}], "energy_above_that_mixture_meV_per_atom": 12}, "notes_on_the_results": {"notes": ["Through its 4 Se, Ag1 shares corners with 6 Cr and 6 Sn. Through its 4 S, Ag2 shares corners with 6 Cr and 6 Sn. Through its 3 Se and 3 S, Cr shares edges with 2 Cr and 4 Sn, and corners with 6 Ag. Through its 3 Se and 3 S, Sn shares edges with 4 Cr and 2 Sn, and corners with 6 Ag.", "The formation energy is relative to fcc Ag, antiferromagnetic bcc Cr, grey Sn, trigonal Se and orthorhombic S₈.", "Without a U, the gap in r²SCAN of a compound with moments on an open d shell can be several times too narrow."]}, "run_times": {"relaxation_and_ground_state": ["The learned potential PET-OMat, first guess at the structure, which DFT may not use (14 atoms): 10 s on 4 vCPUs (Intel Xeon).", "r²SCAN single point, 2 runs (14 atoms): 24 s (144 k-points, light settings) and 25 s (3×3×3 k-mesh, spin-polarised) on 4 vCPUs (AMD EPYC).", "r²SCAN single point, 12 runs (spin-polarised): from 13 s (14 atoms, 192 k-points, light settings) to 90 s (28 atoms, 72 k-points, light settings) on 16 vCPUs (AMD EPYC), summing to 8.7 min.", "r²SCAN relaxation, 2 runs (spin-polarised): 31 s (14 atoms, 5×5×5 k-mesh, 6 steps) and 96 s (28 atoms, 150 k-points, 4 steps) on 16 vCPUs (AMD EPYC).", "r²SCAN single point with band energies, 3 runs (28 atoms, spin-polarised): from 36 s (24 k-points, bands at 12 k-points) to 2.8 min (150 k-points, bands at 72 k-points) on 16 vCPUs (AMD EPYC), summing to 4.6 min.", "r²SCAN+SOC single point with band energies (28 atoms, 24 k-points, bands at 12 k-points): 10 min on 16 vCPUs (AMD EPYC).", "Together these used 6.9 vCPU-hours."]}}